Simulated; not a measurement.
{"formula": "CaZnNiF6", "space_group": "P4_2nm", "property": "orbital make-up of the electronic states", "method": {"name": "r²SCAN+U (U = 2.4 eV on Ni), with Löwdin's projections of the states", "program": "our DFT code", "known_error": "In our tests on eleven compounds of Cr to Ni, VASP's U, which acts on other orbitals than our DFT code's, gave the d states 1 to 9 points more of the valence edge, in one made the lowest empty state another band's, and moved the d states' centre up by up to 0.4 eV and the anion's p down by up to 0.6 in the five where those were compared, while another choice of orbitals often changes a share by 10 to 60% of itself."}, "notes": ["Our DFT code projects the states on free atoms' orbitals, made orthogonal by Löwdin's method, and our own script averages over energy, so counts and shares are approximate.", "A shell's centre is the mean energy of the middle 80% of its filled states, over all its element's atoms, and its marks are the means around their 10% and 90% points. Its count includes its share of the bonds, so a formally empty shell has one too.", "What a shell has below the lowest energy that is counted, as in the 2s bands of N, O and F, is left out, so its count can be short.", "In our tests against measurement (in arXiv:1505.05245 and arXiv:2007.11150), r²SCAN put the d states of Zn and Cd 1.6 to 3.2 eV too high.", "Energies are from the valence-band top, and states are counted down to −12 eV, or −17 for Zn 3d. A shell may have gaps between its marks, so its centre is a mean and needn't be a level. Weight in a distant band can pull a mark far out, and the centre too.", "The U lowers the filled states of the shell that it acts on and raises the empty ones, so these figures depend on its size.", "The shares of the highest filled and the lowest empty state are means over any states that are degenerate with them. Those within 0.3 eV can differ, since a flatter band nearby can outweigh that state.", "The rest of the states lies in shells that aren't named, such as most elements' outer s, or in no orbital, as between the atoms. Most metals' empty p shells aren't projected on, so their neighbours' counts and shares take in part of that weight.", "The empty d shell of Ca is projected on for the shares, and not for the counts.", "The d shell of Ca is wide enough to take in part of the neighbours' states, so its weight in the filled states can be too high.", "The remaining notes are on the crystal's structure and ground state.", "In our tests on five chlorides and bromides, the gap in r²SCAN with a U was up to 1.5 eV too narrow. We have tested no fluoride, whose gap may be several eV too narrow.", "r²SCAN+U can choose the wrong magnetic order, or give one to a crystal that really has none."], "caution": "The crystal's structure or ground state is in some doubt; see the notes after the results.", "structure": {"cell": {"a": 4.864, "c": 9.665}, "sites": [["Ca", "2a", 0, 0, 0], ["Zn", "2a", 0, 0, 0.3324], ["Ni", "2a", 0, 0, 0.6677], ["F", "4c", 0.1794, 0.1794, 0.5018], ["F", "4c", 0.205, 0.205, 0.8188], ["F", "4c", 0.2072, 0.2072, 0.1799]], "relaxed_in": "r²SCAN+U (U = 2.4 eV on Ni)", "starting_structure": "a calculated one from the Alexandria database"}, "values": {"filled_shells": {"Zn 3d": {"electrons_per_atom": 10.0, "centre_eV": -3.0, "lower_mark_eV": -4.5, "upper_mark_eV": -1.0}, "Ni 3d": {"electrons_per_atom": 8.1, "centre_eV": -1.4, "lower_mark_eV": -4.4, "upper_mark_eV": -0.1}, "F 2p": {"electrons_per_atom": 5.8, "centre_eV": -2.62, "lower_mark_eV": -4.5, "upper_mark_eV": -0.9}}, "shares_within_0.3_eV_of_the_valence_band_top_percent": {"Ni 3d": 62, "F 2p": 31, "Zn 3d": 6, "the rest": 1}, "shares_within_0.3_eV_of_the_conduction_band_bottom_percent": {"Ni 3d": 87, "F 2p": 7, "Ca 3d": 1, "the rest": 5}, "shares_of_the_highest_filled_state_percent": {"Ni 3d": 50, "F 2p": 39, "Zn 3d": 10, "the rest": 1}, "shares_of_the_lowest_empty_state_percent": {"Ni 3d": 86, "F 2p": 6, "Ca 3d": 1, "the rest": 7}}, "ground_state": {"method": "r²SCAN+U", "program": "our DFT code", "energy_above_hull_meV_per_atom": 45, "magnetic_order": "antiferromagnetic", "kind_of_order_is_decided_in_this_method": false}, "notes_on_the_results": {"notes": ["The remaining notes are on the crystal's structure and ground state.", "The magnetic order is undecided, since the lowest states are too close to rank with confidence.", "The gap depends on the order: in r²SCAN+U and on the same k-points, another state, with a net moment of 2.0 μB per formula unit, has a gap that is 0.20 eV narrower."]}, "run_times": {"this_property": ["Our DFT code, r²SCAN+U single point with density of states, 2 runs (36 atoms, 45 k-points, 432-point k-mesh for the density of states, spin-polarised): 4.2 to 8.2 min each on 16 vCPUs (AMD EPYC).", "Of these, the runs added for the analysis of the shells (methods run: r²SCAN+U) used 2.2 vCPU-hours.", "Of these, the runs added for the analysis of the band edges (methods run: r²SCAN+U) used 67 vCPU-minutes.", "A calculation may also rest on runs that weren't added for it."]}}